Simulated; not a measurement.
{"formula": "Sc3AsSe2", "space_group": "Immm", "property": "surface energy and work function", "of": {"face": "(0 1 0)", "termination": "Sc3AsSe2, with Sc3AsSe2 at 2.72 Å beneath it as cut"}, "method": {"name": "r²SCAN on a slab", "program": "dft", "known_error": "In our r²SCAN tests, work functions were 0.2 eV too low on average and up to 0.7 (37 faces of 16 crystals), and five elements' mean surface energies within 21% of measurement; compounds' are untested."}, "notes": ["The surface stress is rough: in our test on one face of a metal, it went from 0.8 to 1.9 N/m with the mesh and the thickness.", "The cut breaks 8.9 Sc–Se (2.73 Å) and 4.4 Sc–As (2.72 Å) bonds per nm², for the two new faces together.", "The slab is bare and stoichiometric. A learned potential (PET-OMat) chose its cut and starting positions, from which r²SCAN relaxed it. A reconstruction may have been missed, and no other thickness was tried."], "values": {"surface_energy_J_per_m2": 0.6, "work_function_eV": 3.11, "tensile_surface_stress_averaged_over_directions_N_per_m": 2.1, "outer_atoms_move_out_from_slab_middle_A": {"Sc": -0.17, "As": 0.14, "Se": 0.19}}, "structure": {"cell": {"a": 3.866, "b": 5.447, "c": 11.658}, "sites": [["Sc", "2a", 0, 0, 0], ["Sc", "4i", 0, 0, 0.3431], ["As", "2d", 0.5, 0, 0.5], ["Se", "4j", 0.5, 0, 0.1691]], "relaxed_in": "r²SCAN", "starting_structure": "a calculated one from the Alexandria database", "slab": {"atoms": 30, "thickness_A": 13.6, "surface_cell": {"a": 3.87, "b": 11.66, "gamma": 90.0}}}, "ground_state": {"method": "r²SCAN", "program": "dft", "energy_above_hull_meV_per_atom": 6, "magnetic_order": "none"}, "run_times": {"this_property": ["The learned potential PET-OMat, first guess at the structure, which DFT may not use (6 atoms): 11 s on 4 vCPUs (AMD EPYC).", "The learned potential PET-OMat, screening and relaxations of candidate slabs, 3 runs (at most 112 atoms): from 22 s (1 face) to 1.8 min (14 faces) on 16 vCPUs (AMD EPYC), summing to 2.7 min.", "r²SCAN relaxation in a fixed cell, 4 runs (cell with vacuum): from 20 s (18 atoms, 70 k-points, 4 steps) to 69 s (36 atoms, 30 k-points, 6 steps) on 16 vCPUs (AMD EPYC), summing to 3.0 min.", "r²SCAN single point, 8 runs: from 18 s (6 atoms, 14×14×14 k-mesh) to 87 s (36 atoms, 63 k-points, cell with vacuum) on 16 vCPUs (AMD EPYC), summing to 4.8 min.", "Together these used 2.8 vCPU-hours.", "These runs were for 4 cuts of its faces together."]}}